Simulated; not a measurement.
{"formula": "Sr4Mn3Ge3O15", "space_group": "P6_3/m", "property": "magnetic ordering temperature, exchange couplings and magnons", "method": {"name": "r²SCAN linear response, with a classical Monte Carlo", "program": "The DFT code and UppASD 6.0.2"}, "notes": ["The spins are turned slightly, with all the electrons free to relax, and the energy is mapped on E = −Σ J e·e over pairs of unit vectors, so a positive J favours parallel spins.", "The response leaves out the U with which the crystal was relaxed.", "The Curie–Weiss temperature is much rougher than an ordering temperature, and can have the wrong sign where couplings compete.", "A coupling's neighbours are the number of such pairs that an atom of its first site has, on average.", "The remaining notes are on the crystal's structure and ground state.", "r²SCAN+U can choose the wrong magnetic order, or give one to a crystal that really has none."], "caution": "Some of these results are doubtful; see the notes after them.", "structure": {"cell": {"a": 11.278, "c": 6.086}, "sites": [["Sr", "2c", "1/3", "2/3", 0.25], ["Sr", "6h", 0.115, 0.2782, 0.25], ["Mn", "6g", 0.5, 0, 0], ["Ge", "6h", 0.4076, 0.2225, 0.25], ["O", "6h", 0.0727, 0.6175, 0.25], ["O", "6h", 0.2271, 0.1373, 0.25], ["O", "6h", 0.4335, 0.0798, 0.25], ["O", "12i", 0.162, 0.4757, 0.506]], "relaxed_in": "r²SCAN+U (U = 1.7 eV on Mn)", "starting_structure": "a measured one from the Crystallography Open Database"}, "values": {"curie_temperature_K": 164, "mean_field_temperature_K": 261, "curie_weiss_temperature_K": 261, "model_keeps_the_order": true, "magnon_bandwidth_meV": 72, "spin_wave_stiffness_meV_Å2": 117, "exchange_stiffness_pJ_per_m": 1.5, "mean_spins_with_what_they_induce_μB": {"Mn": 3.67}, "chief_couplings": [{"pair": "Mn–Mn", "distance_Å": 3.04, "neighbours": 2, "J_meV": 22.5}, {"pair": "Mn–Mn", "distance_Å": 6.09, "neighbours": 2, "J_meV": 0.45}, {"pair": "Mn–Mn", "distance_Å": 6.41, "neighbours": 4, "J_meV": 4.8}, {"pair": "Mn–Mn", "distance_Å": 6.41, "neighbours": 4, "J_meV": 0.4}]}, "ground_state": {"method": "r²SCAN+U", "program": "dft", "energy_above_hull_meV_per_atom": 0, "magnetic_order": "ferromagnetic"}, "notes_on_the_results": {"notes": ["An oxide or a halide without a gap is often a false metal, whose couplings can be far from the real crystal's.", "In this calculation it is a metal.", "All of one atom's couplings add up to: Mn +67.4 meV. The model fades them out between 12 and 24 Å, and each sum is of the faded ones, though the chief couplings are given whole.", "In the model this order is stable against every small turn, so no spiral, canting or other order lies lower.", "The magnons are from linear spin-wave theory without anisotropy. Their stiffness is the geometric mean of three principal values that run from 95 to 180 meV Å². The higher magnons would be broadened by the electrons' spin flips.", "The response is on a k-mesh of 200 points, with a smearing of 0.1 eV.", "A metal's distant couplings converge slowly. In our test on 142 metals of up to 16 atoms, by the force theorem, a k-mesh 1.5 times as fine, with the couplings faded out by 36 Å, changed the mean-field temperature by a median 1%. It changed those stiffnesses and magnon speeds that we would give as values by a median 3%, and one in ten by over 14%, and it reversed the order's stability against small turns in 9 of the metals.", "The remaining notes are on the crystal's structure and ground state.", "The ground state's Fermi level lies about 0.5 eV above a gap of about 0.6 eV, with 4 electrons between them for every 50 atoms, and about 0.3 eV below a gap of about 0.9 eV, with 2 holes between them for every 50 atoms.", "The crystal comes out as a metal with its U, which suits insulators: a U favours moments, and an order of charges or orbitals that would open a gap can be missed."]}, "run_times": {"this_property": ["r²SCAN single point (50 atoms, 45 k-points, spin-polarised, light settings): 44 s on 16 vCPUs (AMD EPYC).", "r²SCAN single point with exchange couplings (50 atoms, 200 k-points, spin-polarised): 18 min on 16 vCPUs (Intel Xeon).", "UppASD, classical Heisenberg Monte Carlo temperature scan with the model's ground state and spin waves (6 spins and 1,548 couplings per cell, supercells of some thousands of spins): 2.1 min on 2 vCPUs (Intel Xeon).", "Together these used 5.0 vCPU-hours."]}}